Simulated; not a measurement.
{"formula": "Pd2PtBi4", "space_group": "R-3m", "property": "orbital make-up of the electronic states", "method": {"name": "r²SCAN, with Löwdin's projections of the states", "program": "our DFT code", "known_error": "In our tests on 61 crystals, our DFT code and VASP agreed within 0.05 eV on a centre and 1 point on a share nine times in ten, but another choice of orbitals often changes a share by 10 to 60% of itself, and typically moves a centre by 0.1 eV, or by 0.3 for an early metal's d and 0.7 for a metal's p."}, "notes": ["Our DFT code projects the states on free atoms' orbitals, made orthogonal by Löwdin's method, and our own script averages over energy, so counts and shares are approximate.", "A shell's centre is the mean energy of the middle 80% of its filled states, over all its element's atoms, and its marks are the means around their 10% and 90% points. Its count includes its share of the bonds, so a formally empty shell has one too.", "Energies are from the Fermi level, and states are counted down to −12 eV, or −17 for Bi 6s and Bi 6p. A shell may have gaps between its marks, so its centre is a mean and needn't be a level. Weight in a distant band can pull a mark far out, and the centre too.", "Densities of states are of both spins, and are converged to about 5%, except beside narrow peaks and in dips. Those at the Fermi level are averaged over about 0.1 eV, so beside a steep edge they take in its tail.", "The rest of the states lies in shells that aren't named, such as most elements' outer s, or in no orbital, as between the atoms. Most metals' empty p shells aren't projected on, so their neighbours' counts and shares take in part of that weight.", "These states are calculated without spin–orbit coupling, which would split Bi 6p and Pt 5d."], "values": {"filled_shells": {"Pd 4d": {"electrons_per_atom": 9.3, "centre_eV": -3.15, "lower_mark_eV": -4.6, "upper_mark_eV": -1.7}, "Pt 5d": {"electrons_per_atom": 9.1, "centre_eV": -3.16, "lower_mark_eV": -4.7, "upper_mark_eV": -1.5}, "Bi 6s": {"electrons_per_atom": 1.9, "centre_eV": -10.99, "lower_mark_eV": -12.5, "upper_mark_eV": -4.6}, "Bi 6p": {"electrons_per_atom": 3.1, "centre_eV": -3.33, "lower_mark_eV": -6.2, "upper_mark_eV": -0.6}}, "states_at_the_fermi_level_per_eV_per_atom": 0.51, "mean_states_per_eV_per_atom_in_ranges_from_the_fermi_level": {"−1.5 to 0 eV": 0.53, "−0.3 to 0 eV": 0.51, "0 to 0.3 eV": 0.48, "0 to 1.5 eV": 0.43}, "shares_at_the_fermi_level_percent": {"Bi 6p": 60, "Pd 4d": 16, "Pt 5d": 12, "Bi 6s": 6, "the rest": 6}, "states_at_the_fermi_level_per_eV_per_atom_of_its_element": {"Pd 4d": 0.29, "Pt 5d": 0.42, "Bi 6s": 0.055, "Bi 6p": 0.53}}, "structure": {"cell": {"a": 4.537, "c": 28.612}, "sites": [["Pd", "6c", 0, 0, 0.0973], ["Pt", "3a", 0, 0, 0], ["Bi", "6c", 0, 0, 0.2014], ["Bi", "6c", 0, 0, 0.3768]], "relaxed_in": "r²SCAN", "starting_structure": "a calculated one from the Alexandria database"}, "ground_state": {"method": "r²SCAN", "program": "our DFT code", "energy_above_hull_meV_per_atom": 66, "magnetic_order": "none"}, "notes_on_the_results": {"notes": ["Within 1.5 eV of the Fermi level the density of states, per eV and atom and averaged over about 0.1 eV, is highest (0.63) at −1.40 eV. Within 1.5 eV of the Fermi level it is lowest (0.38) at +0.45 eV."]}, "run_times": {"this_property": ["Our DFT code, r²SCAN single point with density of states (7 atoms, 9×9×9 k-mesh, 17×17×17 k-mesh for the density of states): 27 s on 16 vCPUs (AMD EPYC)."]}}